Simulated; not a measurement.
{"what": "The least recoil energy that knocks HfF₅ off a surface, as in sputtering and in the ion step of plasma atomic layer etching", "surface": "a rearranged form of fluorinated monoclinic HfO₂(-111), with F, then modified (O replaced by 2 F: 2 in the cell, or 1.5 per nm²)", "kick": "It's given to the group HfF₅, led by its Hf, with ligands that it shared with its neighbours, along the outward normal. All its atoms get the same velocity, whereas a real collision usually hits one. Of a recoil of the Hf alone, only 65% would be the motion of the group as a whole, so its threshold could be quite different.", "series": "Other records change the material, its ending, the modifier, its coverage, the kicked atoms or the angle.", "method": "Born–Oppenheimer molecular dynamics in plane-wave PAW DFT, with r²SCAN in VASP, a cutoff of 400 eV and no dipole correction. It has Γ alone, Gaussian smearing of 0.08 eV, whose free energy it follows, and the PAW files F, Hf_pv and O.", "search": "The kicked atoms are given one common velocity, and the rest start still, at 0 K. Velocity Verlet moves them on VASP's forces, with no thermostat and a time step that keeps each move under about 0.1 Å. As bonds stretch, the electrons are solved again from spin-polarised starts, and a lower state is taken. A trial near the threshold then goes back to about where that state became the lower. The energy that it still gains is added to the outward motion of the kicked atoms and their ligands. A trial ends once the leading atom has turned back, or has come clear, with whatever it carries, by 2.5 Å more than the covalent radii's sum and at least 4 Å, or by 0.8 Å less once it's over the whole slab and pulled by under 0.2 eV/Å. One that does neither in 1.6 ps or 700 steps, or that nears the slab's next image, counts as not leaving. One that is clear counts as leaving if it has energy to spare. That is its kinetic energy along the normal, less the binding that remains and the numerical drift of the total energy, of which a hot molecule, or one with atoms that weren't kicked, is charged only its rise's share. The binding comes from the slab and the fragment calculated apart, each neutral and as it stands. Kicks are tried until one that takes it off and one that doesn't lie within 6%. That assumes that a stronger kick never does less, which can fail where the atom runs into others or can take them with it. Where that seemed likely, a weaker kick was tried too.", "limits": "This is one site and one direction, and counts only the first flight. What leaves is taken to be neutral, and the electrons stay in their lowest state that was found. Their total spin is free to change, which a real flight may be too quick for, and would then cost more. There are no vibrations, which would spread the threshold, and no spin–orbit coupling, which would lower it for a heavy open-shell atom. It isn't the ion energy at which sputtering begins, since an ion passes on only part of its energy, and that has to be turned outwards.", "check_against_measurements": "Three thresholds in r²SCAN were checked against electron-beam damage. A threshold's largest part is the energy to free an atom, which was checked by 24 elements' cohesive energies, without zero-point or spin–orbit terms. In r²SCAN those are a mean of 0.36 eV (6%) off, and the differences between elements 0.51 eV (25%), of which 94% have the right sign. The three thresholds meet the marks that were set beforehand, and those differences miss theirs, of 20%. Neither check has a surface of this sort, so it's unchecked.", "slab": "Hf₃₆F₅₂O₄₆, over 131 Å². The slab was cut from the bulk crystal, with 3 trilayers, of which the lowest is held. Some of the top layer's O were each exchanged for two F, at places that were sought with the learned potential PET-MAD and ranked in r²SCAN+rVV10. That layer is an oxyfluoride, with about a quarter of the F below the surface. Its back has the same ending, which is held too. All that, and any count in its name, describes the surface as it was first made. A further search with nothing added, on learned potentials and then in DFT, found a rearranged form, which is the start here. Its energy against the first, in eV a cell, is -1.99 in r²SCAN+rVV10, -4.45 in RPBE and -2.62 in rev-vdW-DF2. Back bonds broken: 9 Hf–O and 16 Hf–F. New ones: 8 Hf–F and 11 Hf–O. Some F has gone into the slab, down to 4.9 Å under its top cation. A real surface needn't have this form. The modified layer is the lowest, in r²SCAN+rVV10 in our DFT code, of those that learned potentials proposed after 4,362 trial structures. A plasma leaves a layer that is less ordered, and often thicker. Its lattice is r²SCAN+rVV10's, from our DFT code. Its free atoms were relaxed in r²SCAN in VASP, to a largest force of 0.03 eV/Å.", "threshold_in_r²SCAN": {"eV": 13.3, "between_eV": [13.12, 13.84], "found": "where the spare energy vanishes, by interpolation", "the_Hf_leaves_just_above_it_as": "HfF₄", "note": "After a kick of 13.12 eV, HfF₄ comes clear, but too slowly along the normal to get away. It then still has 1.0 eV of sideways motion, and wasn't followed further, so it might bounce off, and a kick under this threshold remove it in the end."}, "the_kicked_atoms": {"about": "In r²SCAN, before the kick. Bonds are judged by distance, up to 1.25 times the covalent radii's sum, but none is counted between a compound's cations, and only one for an H on a non-metal. Bader's charges scatter by about 0.1 e between like atoms.", "kicked_mass_Da": 273.5, "depth_of_the_Hf_under_the_highest_atom_Å": 3.77, "bonds_to_the_rest_Å": {"Hf–O": [2.11, 2.29], "Hf–F": [2.52], "F–Hf": [2.02, 2.06, 2.12, 2.14, 2.66]}, "bonds_within_the_group_Å": {"Hf–F": [1.86, 2.09, 2.14, 2.15, 2.16]}, "in_the_way": "Going straight, a kicked F would pass 1.40 Å from F 126. They're 2.96 Å apart at rest, and their covalent radii sum to 1.14.", "Bader_charges_e": {"the_kicked_Hf": 2.77, "the_whole_group": -0.77, "mean_of_the_atoms_that_hold_it": {"F": -0.79, "Hf": 2.71, "O": -1.29}}, "the_slab's_gap_on_these_k_points_eV": 4.95}, "frozen_removal_energy": {"about": "The energy to take the kicked atoms far away with every atom frozen, theirs and the slab's, as single points on the r²SCAN structure. The slab and the free atoms are each neutral, and each the lowest that a few starting spins led to. The other methods start from r²SCAN's electronic states, and only rVV10 has long-range dispersion. Nothing relaxes, so it's more than a desorption energy.", "eV": {"r²SCAN": 15.29, "r²SCAN+rVV10": 15.94, "PBEsol": 14.26, "RPBE": 11.76, "HSE06": 15.22}, "the_methods": "agree that it costs energy", "spread_eV": 4.19, "spread_%_of_r²SCAN's": 27.4, "moments_in_r²SCAN_μB": {"free HfF₅": 1, "the slab that is left": 1.0}}, "trials_in_r²SCAN": [{"kick_eV": 11.15, "outcome": "the Hf turned back", "kicked_atoms_that_the_Hf_left_behind": ["F", "F"], "after_fs": 409, "steps_calculated": 145, "highest_rise_of_the_group's_centre_Å": 3.08, "drift_of_the_total_energy_%_of_the_kick": 8.0}, {"kick_eV": 13.12, "outcome": "HfF₄ comes clear, but would fall back", "kicked_atoms_that_the_Hf_left_behind": ["F", "F"], "after_fs": 940, "steps_calculated": 348, "highest_rise_of_the_group's_centre_Å": 7.25, "binding_that_remains_eV": 0.04, "spare_eV": -0.38, "drift_of_the_total_energy_%_of_the_kick": 18.3}, {"kick_eV": 13.84, "outcome": "HfF₄ leaves", "kicked_atoms_that_the_Hf_left_behind": ["F", "F"], "after_fs": 372, "steps_calculated": 145, "highest_rise_of_the_group's_centre_Å": 5.94, "binding_that_remains_eV": 0.01, "spare_eV": 1.09, "drift_of_the_total_energy_%_of_the_kick": 7.7}, {"kick_eV": 21.7, "outcome": "HfF₄ leaves", "kicked_atoms_that_the_Hf_left_behind": ["F"], "after_fs": 226, "steps_calculated": 112, "highest_rise_of_the_group's_centre_Å": 6.44, "kinetic_energy_along_the_normal_eV": 8.89, "binding_that_remains_eV": 0.02, "spare_eV": 8.44, "drift_of_the_total_energy_%_of_the_kick": 3.1}], "the_slowest_flight_that_left": {"about": "In r²SCAN, after the kick of 13.84 eV. The rise, the kinetic energy and the pull are along the normal, for the centre of mass of the kicked atoms with any ligands that hung on them, less any that have broken away. Their moment is that within the PAW spheres, which hold only part of it.", "columns": ["fs", "rise_Å", "kinetic_energy_eV", "the_cell's_potential_energy_eV", "pull_back_eV_per_Å", "moment_μB"], "rows": [[16.65, 0.51, 11.93, 1.57, 5.89, 0.0], [36.7, 1.04, 8.57, 3.13, 6.16, 0.0], [59.79, 1.56, 5.52, 5.08, 5.55, 0.0], [86.22, 2.03, 4.14, 7.59, 1.01, 0.0], [116.65, 2.51, 3.15, 8.25, 1.16, 0.0], [142.63, 3.01, 2.96, 8.17, 1.83, 0.0], [166.11, 3.57, 2.86, 7.8, 0.35, 0.0], [195.79, 4.02, 2.6, 8.98, 0.94, 0.0], [231.21, 4.5, 1.9, 7.71, 2.15, 0.0], [278.42, 5.02, 1.39, 8.42, 0.25, 0.0], [327.51, 5.5, 1.25, 8.66, -1.8, 0.0]], "hardest_pull_eV_per_Å": 6.37, "at_a_rise_of_Å": 0.9, "as_HfF₄_comes_clear": {"angle_from_the_normal_deg": 31, "kinetic_energy_of_its_sideways_motion_eV": 0.56, "kinetic_energy_of_its_rotation_and_vibration_eV": 2.77, "kinetic_energy_of_the_slab_eV": 2.4, "largest_move_of_an_atom_of_the_slab_Å": 1.6}}, "tests_of_the_method": {"The frozen removal energy in r²SCAN on a shifted 2×2 mesh": {"eV": 15.3, "difference_eV": 0.01, "difference_%": 0.0}}, "structure": {"about": "In Å, with atoms counted from 0.", "cell": [[11.87, 0.0, 0.0], [-4.945, 11.033, 0.0], [0.0, 0.0, 27.2]], "symbols": ["F", "F", "F", "F", "F", "F", "F", "F", "F", "F", "F", "F", "F", "F", "F", "F", "F", "F", "Hf", "Hf", "Hf", "O", "O", "O", "Hf", "Hf", "Hf", "Hf", "Hf", "Hf", "F", "F", "F", "Hf", "Hf", "Hf", "F", "F", "F", "O", "O", "O", "O", "O", "O", "O", "O", "O", "O", "O", "O", "O", "O", "O", "O", "O", "O", "Hf", "Hf", "Hf", "O", "O", "O", "Hf", "Hf", "Hf", "Hf", "Hf", "Hf", "O", "O", "O", "Hf", "Hf", "Hf", "O", "O", "O", "O", "O", "O", "O", "O", "O", "O", "O", "O", "F", "Hf", "Hf", "Hf", "F", "Hf", "Hf", "Hf", "Hf", "Hf", "Hf", "O", "Hf", "Hf", "Hf", "F", "O", "F", "O", "F", "F", "F", "F", "F", "O", "F", "F", "F", "F", "F", "F", "F", "O", "F", "F", "F", "F", "F", "O", "F", "F", "F", "O", "F", "F", "F", "F"], "positions": [[-1.868, 9.308, 2.0], [3.736, 5.632, 2.0], [9.338, 1.95, 2.002], [0.893, 5.012, 2.549], [6.496, 1.331, 2.55], [7.156, 8.689, 2.55], [2.478, 2.904, 2.79], [3.136, 10.257, 2.793], [8.741, 6.584, 2.793], [-0.059, 2.375, 2.91], [6.208, 6.051, 2.912], [0.603, 9.726, 2.913], [7.902, 3.656, 3.112], [2.297, 7.333, 3.113], [-3.308, 11.009, 3.113], [10.588, 0.273, 3.436], [4.982, 3.952, 3.436], [-0.624, 7.63, 3.437], [-1.566, 9.832, 3.786], [9.644, 2.478, 3.787], [4.039, 6.155, 3.787], [4.238, 0.622, 3.831], [-1.368, 4.301, 3.831], [4.898, 7.978, 3.832], [0.721, 3.875, 4.045], [6.986, 7.552, 4.046], [6.326, 0.195, 4.047], [3.796, 2.488, 4.232], [4.457, 9.844, 4.234], [-1.809, 6.166, 4.234], [2.743, 4.551, 4.499], [8.348, 0.873, 4.5], [-2.862, 8.229, 4.502], [1.144, 7.705, 4.713], [6.749, 4.027, 4.713], [0.484, 0.349, 4.714], [1.806, 2.053, 4.871], [8.072, 5.729, 4.874], [2.467, 9.407, 4.875], [5.873, 2.157, 4.941], [0.267, 5.835, 4.941], [6.533, 9.512, 4.942], [-0.677, 2.062, 5.205], [5.588, 5.74, 5.205], [-0.017, 9.419, 5.206], [8.494, 3.226, 5.455], [2.889, 6.904, 5.455], [-2.716, 10.583, 5.456], [4.456, 10.256, 6.174], [3.801, 2.869, 6.185], [-1.795, 6.594, 6.164], [6.61, 0.186, 6.501], [0.991, 3.847, 6.488], [7.246, 7.558, 6.545], [0.867, 7.622, 6.78], [0.211, 0.277, 6.782], [6.471, 3.927, 6.806], [5.513, 1.952, 7.036], [6.139, 9.337, 7.104], [-0.112, 5.626, 7.028], [4.232, 0.404, 7.255], [4.839, 7.774, 7.27], [-1.386, 4.077, 7.246], [0.365, 9.637, 7.275], [5.946, 5.98, 7.328], [-0.312, 2.277, 7.241], [-2.663, 10.868, 7.518], [2.907, 7.162, 7.509], [8.538, 3.512, 7.505], [-1.535, 9.035, 7.605], [9.626, 1.695, 7.564], [4.0, 5.333, 7.547], [8.371, 0.083, 7.779], [2.708, 3.799, 7.791], [-2.886, 7.506, 7.761], [2.383, 9.194, 8.106], [1.716, 1.838, 8.069], [8.039, 5.53, 7.998], [7.235, 1.935, 8.303], [-3.934, 9.35, 8.26], [1.573, 5.596, 8.242], [5.124, 10.241, 8.619], [2.685, -0.008, 9.619], [8.899, 3.673, 9.61], [3.212, 7.141, 9.582], [2.235, 3.741, 9.791], [-3.291, 7.416, 9.771], [0.763, 7.569, 9.708], [2.17, 9.002, 10.265], [7.823, 5.534, 10.115], [1.567, 1.702, 10.211], [6.341, 8.722, 10.414], [3.619, 3.655, 12.342], [5.153, 10.665, 10.636], [-5.319, 8.946, 14.055], [-3.504, 9.411, 10.517], [7.65, 2.081, 10.406], [1.837, 5.715, 10.471], [9.622, 1.578, 10.968], [-1.513, 3.496, 11.325], [4.897, 7.072, 10.922], [-0.785, 11.043, 11.372], [6.669, 6.066, 11.663], [0.218, 0.088, 10.29], [4.434, 2.765, 8.591], [5.986, 6.339, 9.329], [-0.312, 2.629, 9.317], [-1.212, 6.418, 8.549], [-1.47, 9.097, 11.036], [-3.996, 8.629, 12.309], [-0.127, 4.935, 10.578], [3.029, 11.06, 9.886], [-6.095, 10.334, 12.542], [-3.714, 3.231, 11.976], [1.719, 4.643, 12.23], [-2.479, 5.372, 11.413], [-1.379, 3.666, 13.169], [0.319, 2.47, 11.638], [6.507, 3.834, 10.047], [3.243, 1.915, 11.373], [1.011, 9.883, 11.663], [-6.589, 7.686, 12.826], [-9.927, 7.379, 11.738], [-4.586, 7.414, 14.861], [-6.801, 9.336, 15.146], [3.819, 5.444, 11.331], [-4.113, 10.288, 14.589], [5.805, 1.298, 10.883], [4.414, 0.23, 13.204], [3.993, 8.995, 11.029], [5.488, 3.453, 12.512], [-2.822, 10.823, 11.976], [0.419, 10.185, 9.336], [3.246, 3.524, 14.164]], "held_atoms": [0, 1, 2, 3, 4, 5, 6, 7, 8, 9, 10, 11, 12, 13, 14, 15, 16, 17, 18, 19, 20, 21, 22, 23, 24, 25, 26, 27, 28, 29, 30, 31, 32, 33, 34, 35, 36, 37, 38, 39, 40, 41, 42, 43, 44, 45, 46, 47], "kicked_atoms": [101, 128, 108, 127, 131, 120], "direction_of_the_kick": [0, 0, 1], "moves_of_over_0.2_Å_by_the_end_of_the_trial_at_13.84_eV": {"O 76": [0.09, -0.06, -0.18], "O 82": [-0.24, -0.15, 0.04], "O 84": [0.09, -0.32, -0.07], "F 87": [0.13, -0.21, 0.31], "Hf 92": [0.04, -0.24, 0.13], "Hf 94": [-0.38, -0.23, 0.06], "Hf 97": [0.12, -0.22, -0.08], "Hf 99": [-0.17, 0.05, 0.14], "Hf 100": [-0.03, -0.31, 0.02], "Hf 101": [-0.56, 1.29, 6.05], "F 106": [0.12, 0.02, -0.16], "F 108": [-1.62, 3.7, 6.16], "F 109": [0.5, 0.65, -0.02], "F 110": [0.16, -0.06, 0.28], "F 112": [-0.26, -0.38, 0.02], "F 113": [-0.08, 0.27, -0.11], "F 114": [0.47, -0.49, 1.14], "F 116": [-0.17, 0.0, 0.14], "F 117": [-0.19, -0.01, -0.16], "F 118": [0.07, 0.06, -0.19], "O 119": [-0.45, 0.05, 0.29], "F 120": [0.36, -0.39, 0.21], "F 121": [0.09, -0.21, -0.1], "F 122": [0.41, -0.57, 0.14], "F 123": [0.42, 0.39, -0.27], "F 124": [-0.33, -1.18, -0.03], "O 125": [0.12, -0.44, -0.04], "F 126": [-0.99, 0.18, 0.16], "F 127": [0.26, 0.53, 0.47], "F 128": [-0.46, -0.57, 3.32], "O 129": [0.02, -0.2, -0.14], "F 130": [-0.66, -0.23, 1.44], "F 131": [1.5, 1.06, 7.34], "F 132": [0.01, -0.27, 0.0], "F 133": [0.57, -0.35, 2.88]}}, "run_times": ["r²SCAN relaxation in VASP (134 atoms): 784 s on 32 vCPUs (AMD EPYC).", "single point in VASP (r²SCAN), 7 runs (128 to 134 atoms): 230 to 1,621 s each on 32 vCPUs (AMD EPYC, Intel Xeon).", "single points of a free atom or molecule in VASP, in several spin states (r²SCAN), 4 runs (5 to 6 atoms): 312 to 575 s each on 16 vCPUs (AMD EPYC).", "a leg of a r²SCAN trajectory in VASP, 18 runs (134 atoms): 474 to 5,165 s each on 32 vCPUs (AMD EPYC, Intel Xeon).", "single points in VASP (r²SCAN, r²SCAN+rVV10, PBEsol, RPBE), 2 runs (128 to 134 atoms): 391 to 639 s each on 32 vCPUs (AMD EPYC).", "single points of a free atom or molecule in VASP, in several spin states (r²SCAN, r²SCAN+rVV10, PBEsol, RPBE) (6 atoms): 737 s on 16 vCPUs (AMD EPYC).", "r²SCAN single point in VASP, with Bader's charges by critic2 (134 atoms): 216 s on 32 vCPUs (AMD EPYC).", "single points in VASP (r²SCAN, HSE06), 2 runs (128 to 134 atoms): 2,087 to 2,657 s each on 32 vCPUs (AMD EPYC).", "single points of a free atom or molecule in VASP, in several spin states (r²SCAN, HSE06) (6 atoms): 456 s on 16 vCPUs (Intel Xeon)."]}